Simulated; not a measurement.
{"formula": "La2Au4Ga3Ge", "space_group": "P-4m2", "property": "optical response and colour of a metal", "method": {"name": "r²SCAN", "program": "dft", "known_error": "In our tests on 21 metals, its reflectance near 633 nm missed the measured one by 4 percentage points in the median, but by 19 to 28 in copper, TiN and AuAl₂, and in an earlier test by 38 in VN."}, "notes": ["The spectrum is that of independent particles, without local fields or spin–orbit coupling. The free electrons' damping isn't calculated, but taken as 0.1 eV. The transitions between bands are smeared by 0.1 eV, and their lifetimes, which would smooth peaks and dips, are left out.", "A reflectance is a flat surface's at normal incidence, and the colour is that of its mirror reflection in daylight. They and ε are means over polarisations. The film is free-standing and has that mean ε, and the sunlight is AM1.5G. The sphere is far smaller than the wavelength, and a value for a range is a mean over photon energy. The dip is the lowest clear local minimum from 390 to 750 nm, and its place is only rough.", "r²SCAN puts the filled d bands of Au too high, so any transitions from them begin too low, in a true metal by some tenths of an eV. r²SCAN misplaces the f levels of La, so the transitions from or to them are unreliable.", "The lowest plasmon is taken as the first energy at which ε₁ rises through zero with an ε₂ under 2, or under 5 if that zero is sharp. The strongest peak of energy loss can lie far higher. Over 8 eV ε₁ often grazes zero, so the plasmon can be many eV wide, and another zero could have counted. Its energy hasn't been tested against measurement."], "values": {"unscreened_plasma_energy_of_free_electrons_eV": 4.71, "least_unscreened_plasma_energy_over_polarisations_eV": 3.45, "polarisation_of_plasmon_and_onset": "across c", "lowest_plasmon_eV": 12.86, "interband_onset_eV": null, "reflectance_percent": {"450 nm": 49, "550 nm": 57, "633 nm": 60, "650 nm": 59}, "permittivity_at_633_nm": {"ε1": -7.1, "ε2": 20}, "dip_in_reflectance": {"wavelength_nm": 400, "reflectance_percent": 41}, "interband_ε2": {"0.5 eV": 69, "0.75 eV": 36, "1 eV": 27, "1.25 eV": 20, "1.5 eV": 19, "2 eV": 18, "3 eV": 9.1, "5 eV": 7.2}, "plasmonic_quality_−ε1/ε2_at_633_nm": 0.35, "colour_CIELAB": {"L*": 80, "a*": -1, "b*": 7, "C*": 8}, "sunlight_absorbed_by_an_opaque_piece_percent": 38, "daylight_through_a_10_nm_film_percent": 27, "width_of_hyperbolic_range_eV": 0.0, "absorption_of_a_small_sphere_in_water_um2_per_um3": {"400 to 700 nm": 20, "700 to 1350 nm": 6.2}, "mean_interband_ε2_from_800_to_2500_nm": 31}, "structure": {"cell": {"a": 4.487, "c": 10.383}, "sites": [["La", "2g", 0, 0.5, 0.251], ["Au", "1a", 0, 0, 0], ["Au", "1b", 0.5, 0.5, 0], ["Au", "2g", 0, 0.5, 0.6282], ["Ga", "1c", 0.5, 0.5, 0.5], ["Ga", "2g", 0, 0.5, 0.8712], ["Ge", "1d", 0, 0, 0.5]], "relaxed_in": "r²SCAN", "starting_structure": "a calculated one from the Alexandria database"}, "ground_state": {"method": "r²SCAN", "program": "dft", "energy_above_hull_meV_per_atom": 23, "magnetic_order": "none"}, "notes_on_the_results": {"notes": ["The free electrons' plasma energy is 4.71 eV (5.2 across c and 3.4 along c). The plasmon is given for light polarised across c, where the crystal conducts best. With the transitions between bands, the lowest plasmon lies at 12.86 eV, where that polarisation's ε₁ rises through zero and ε₂, with the free electrons' part, is 1.0.", "For light polarised across c, the ε₂ of the transitions between bands is already over 1 at 0.3 eV, the lowest energy that is looked at, so no onset is given. A clear window, in which it stays under 1 just above the plasmon, is looked for only where the plasmon lies under 5 eV.", "At 633 nm, by axis, ε is −10 + 23i across c and −0.76 + 14i along c. Depending on the polarisation, it reflects 65% across c and 49% along c, a contrast of 17 points by the unrounded values.", "The absorption of a small sphere of it in water has no strong, clear peak between 0.5 and 5 eV, but rises to 72 μm² per μm³ by 5 eV. The sphere's plasmon needs ε₁ near −3.5 and a small ε₂.", "From 2.57 eV to 3.57 eV, ε₁ is negative for one polarisation and positive for another, and that is the widest of several such stretches. But to count as hyperbolic it has to be larger in size than ε₂ in both, and no such range is 0.05 eV wide. Within that stretch it comes nearest at 2.98 eV, where ε is −1.9 + 8.8i across c and 2.0 + 10i along c."]}, "run_times": {"this_property": ["r²SCAN single point with independent-particle optics (10 atoms, 294 k-points, 147-point k-mesh for the optics, 162 bands, k·p interpolation between the k-points): 1.9 min on 4 vCPUs (AMD EPYC)."]}}